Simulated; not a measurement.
{"subject": "Segregation of Ru in place of Ni to the Σ11 (113)[1-10] symmetric tilt boundary of NiSi2 (fluorite)", "series": ["Guests in place of Ni at the Σ11 (113)[1-10] symmetric tilt boundary of NiSi2 (fluorite), in which the guest changes", "Ru in place of Ni at the grain boundaries of NiSi2 (fluorite), in which the boundary changes"], "method": "Plane-wave PAW r²SCAN, at a cutoff of 480 eV, with no spin–orbit coupling, zero-point energy or entropy. The periodic cell has 126 sites and one guest for every 0.72 nm² of the boundary, 8.5 Å from its images. Its size is fixed, and its second boundary, whose atoms are held, is 11.7 Å away. The learned potential PET-MAD proposed forms at the boundary from 29 starts. r²SCAN relaxed 3 of those forms, mostly the likeliest to be lowest. The perfect crystal, in a cell of 96 sites, was searched likewise. Throughout, the perfect crystal included, the guest replaces one Ni atom. It may prefer another sort of site, which isn't compared here. A guest beside a vacancy wasn't tried, and a large one may lie lower there. Relaxations ran to 0.015 eV/Å, looser than the program's default, on 5 k-points with a Gaussian smearing of 0.25 eV. Each energy is a single point on 35 k-points, at a smearing of 0.15 eV, with a search for lower electronic states, extrapolated to no smearing. In those the program solves a few k-points and interpolates to the rest, which isn't its default, and the search's trials take a coarser mesh. The other cells' meshes are about as dense. The other methods are such single points on r²SCAN's lowest structures, scaled to their own volume of NiSi2: PBEsol (360 eV, lengths × 1.0007) and RPBE (360 eV, lengths × 1.0174). Neighbours are an element's atoms up to 1.25 times as far as its nearest. A segregation energy is a form's energy less that of the guest's lowest form in the perfect crystal, so a negative one means that the boundary binds it. Whether the guest would dissolve or precipitate isn't tested.", "known_errors": "In our tests on 6 cases in conducting compounds, twice the area moved the lowest segregation energy by 0.03 eV on average (3% of the mean size, and at most 0.05 eV), and the change in the work of separation by 0.02 eV on average (2% of the mean size, and at most 0.03 eV). Harder searches on other potentials found a form over 0.05 eV lower, in the bulk or at the boundary, in 1 of 20 random cases, and on the faces in 1 of 20. The wider cells were of NiAl, RuAl and TiN, the searches were in those, ZrN and TaN, and neither had a silicide or an antisite. ", "lab_check": "Too few measurements could be compared to pass or fail our segregation energies in conducting compounds. Against the only one, a loosely measured free energy in NiAl, r²SCAN bound the guest too strongly, by 438% of the measured size.", "clean_boundary": {"method": "r²SCAN", "crystal": "fluorite", "sigma": 11, "disorientation_deg": 50.48, "energy_J_m2": 0.734, "excess_volume_A": 0.31, "work_of_separation_J_m2": 2.15, "roomiest_hole_radius_A": 2.31, "roomiest_hole_radius_in_the_bulk_A": 2.33, "repeat_in_coincidence_cells": 1, "found_by": "A search of 2,707 trials on interatomic potentials, ranked by the learned PET-MAD, varied the grains' slide, the boundary's number of atoms and its repeat, at the crystal's composition. r²SCAN relaxed the lowest candidates, and this is the lowest of those that ended soundly, or the simplest that ties with it."}, "in_the_perfect_crystal": [{"form": "in place of Ni", "r²SCAN": {"site_without_the_guest": {"neighbours": "8 Si at a mean 2.33 Å", "Voronoi_volume_A3": 11.0}, "guest_to_neighbours_A": {"Si": [2.4, 2.4, 2.4, 2.4, 2.4, 2.4, 2.4, 2.4]}, "guest_Voronoi_volume_A3": 12.0, "largest_move_of_the_host_A": 0.07, "guest_Bader_charge_e": -1.39}}], "at_the_boundary": [{"form": "in place of Ni, on the plane (the roomiest site)", "such_places_per_nm2": 4.16, "r²SCAN": {"site_without_the_guest": {"neighbours": "8 Si at a mean 2.41 Å", "Voronoi_volume_A3": 12.5}, "guest_to_neighbours_A": {"Si": [2.42, 2.42, 2.45, 2.45, 2.46, 2.46, 2.48, 2.49]}, "guest_Voronoi_volume_A3": 13.2, "largest_move_of_the_host_A": 0.07, "guest_Bader_charge_e": -1.17, "segregation_energy_eV": -0.1}}, {"form": "in place of Ni, 3.4 Å from the plane (the tightest site)", "such_places_per_nm2": 8.31, "r²SCAN": {"site_without_the_guest": {"neighbours": "8 Si at a mean 2.34 Å", "Voronoi_volume_A3": 11.1}, "guest_to_neighbours_A": {"Si": [2.39, 2.39, 2.4, 2.4, 2.41, 2.41, 2.42, 2.44]}, "guest_Voronoi_volume_A3": 12.1, "largest_move_of_the_host_A": 0.09, "guest_Bader_charge_e": -1.38, "segregation_energy_eV": 0.43}}, {"form": "in place of Ni, 1.9 Å from the plane", "such_places_per_nm2": 8.31, "r²SCAN": {"site_without_the_guest": {"neighbours": "7 Si at a mean 2.31 Å", "Voronoi_volume_A3": 11.8}, "guest_to_neighbours_A": {"Si": [2.33, 2.33, 2.36, 2.37, 2.43, 2.45, 2.52, 2.81]}, "guest_Voronoi_volume_A3": 12.8, "largest_move_of_the_host_A": 0.24, "guest_Bader_charge_e": -1.27, "segregation_energy_eV": 0.69}}], "lowest_form": {"segregation_energy_eV": {"r²SCAN": -0.1, "PBEsol": -0.17, "RPBE": -0.17}, "agreement": "The methods agree on the sign. In r²SCAN, PBEsol and RPBE the boundary binds the guest. They span 0.07 eV, or 41% of the largest."}, "cohesion": {"method": "The cell is parted at the weakest cut that was found for the clean boundary (others may be as weak) by 13 Å of vacuum, with a dipole correction, and relaxed. The change in the work of separation is the guest's energy on the faces less that in its lowest form at the boundary (Rice and Wang's measure), so a positive one strengthens it and a negative one embrittles it. This is ideal brittle parting, with no plasticity, and it matters only as far as the guest gathers there. r²SCAN relaxed 4 of the potential's forms on the faces.", "lab_check": "Too few measurements could be compared to pass or fail our changes to cohesion in conducting compounds. r²SCAN had the right sign for 0 of 2 guests that mechanical tests find to strengthen NiAl's boundaries, or for 2 of 2 with the guest left where the cut finds it. No other compound was checked.", "with_the_guest_in_its_lowest_form_on_or_just_under_either_face": {"form": "in place of Ni, 0.3 Å beneath the outermost plane of a face that ends in Ni and Si, though open to the vacuum", "r²SCAN": {"site_without_the_guest": {"neighbours": "5 Si at a mean 2.29 Å"}, "guest_to_neighbours_A": {"Si": [2.31, 2.31, 2.31, 2.43, 2.48]}, "largest_move_of_the_host_A": 0.14, "guest_Bader_charge_e": -1.23, "change_in_work_function_eV": -0.1, "segregation_energy_eV": 0.74}, "change_in_work_of_separation_eV_per_guest": {"r²SCAN": 0.84, "PBEsol": 0.89, "RPBE": 0.81}, "at_this_coverage": {"r²SCAN": {"J_m2": 0.19, "percent_of_the_clean_work": 8.7}}, "agreement": "The methods agree on the sign. In r²SCAN, PBEsol and RPBE it raises the work of separation of the boundary. They span 0.08 eV, or 9% of the largest."}, "with_the_guest_left_where_that_cut_finds_it": {"form": "in place of Ni, 0.3 Å beneath the outermost plane of a face that ends in Ni and Si", "r²SCAN": {"site_without_the_guest": {"neighbours": "5 Si at a mean 2.29 Å"}, "guest_to_neighbours_A": {"Si": [2.31, 2.31, 2.31, 2.45, 2.47]}, "largest_move_of_the_host_A": 0.13, "guest_Bader_charge_e": -1.22, "change_in_work_function_eV": -0.09, "segregation_energy_eV": 0.74}, "change_in_work_of_separation_eV_per_guest": {"r²SCAN": 0.85, "PBEsol": 0.9, "RPBE": 0.81}, "at_this_coverage": {"r²SCAN": {"J_m2": 0.19, "percent_of_the_clean_work": 8.8}}, "agreement": "The methods agree on the sign. In r²SCAN, PBEsol and RPBE it raises the work of this parting, which isn't the easiest. They span 0.09 eV, or 10% of the largest."}}, "structure": {"about": "The lowest form at the boundary, relaxed in r²SCAN, in Å, from the guest outwards. The boundary is normal to z.", "cell": [[5.713, -6.316, 0.0], [5.713, 6.316, 0.0], [0.0, 0.0, 23.364]], "atoms": "Ru 0.00 0.00 0.00; Si -0.11 -1.12 -2.15; Si -0.11 -1.12 2.15; Si 1.92 0.65 1.37; Si 1.92 0.65 -1.36; Si -1.94 0.65 1.37; Si -1.94 0.65 -1.37; Si 0.47 -2.44 0.00; Si 0.41 2.45 0.00; Ni -3.81 0.05 0.00; Ni 3.84 0.05 0.00; Ni 1.80 -0.54 -3.40; Ni 1.80 -0.54 3.40; Ni 1.73 2.92 1.96; Ni 1.73 2.93 -1.96; Ni -0.19 -3.45 -1.96; Ni -0.19 -3.46 1.96; Ni -2.04 -0.53 3.39; Ni -2.04 -0.53 -3.39; Ni -2.12 2.93 1.95; Ni -2.12 2.94 -1.96; Si -3.34 -2.40 0.00; Si -3.38 2.40 0.00; Si -1.48 -3.92 0.00; Si -1.45 3.95 0.00; Si 3.70 -1.06 -2.10; Si 3.70 -1.06 2.10; Si 1.72 -2.87 -3.07; Si 1.72 -2.87 3.07; Si -3.89 -1.06 2.09; Si -3.90 -1.06 -2.10; Si -0.12 0.01 -4.57; Si -0.12 0.01 4.57; Si 1.76 1.73 3.86; Si 1.76 1.73 -3.86; Si -0.17 3.42 3.06; Si -0.17 3.42 -3.06; Si -2.05 -2.87 -3.06; Si -2.06 -2.87 3.07; Si -2.04 1.74 3.86; Si -2.05 1.74 -3.86; Ni -0.15 2.26 5.15; Ni -0.15 2.26 -5.15; Si 0.00 -5.70 -1.34; Si -0.01 -5.70 1.34; Si 3.70 0.01 -4.59; Si 3.70 0.01 4.59; Si 1.79 -1.74 -5.38; Si 1.79 -1.75 5.38; Si -2.03 -1.74 -5.37; Si -2.03 -1.74 5.37; Si -0.14 -4.60 -3.88; Si -0.14 -4.61 3.88; Si -3.94 0.01 -4.59; Si -3.94 0.01 4.59; Ni -0.12 -1.17 6.55; Ni -0.12 -1.17 -6.55; Ni -0.12 5.76 3.36; Ni -0.12 5.76 -3.36; Ni 3.66 2.27 5.14; Ni 1.76 -4.05 -5.15; Ni 1.76 -4.05 5.15; Ni -2.05 -4.05 -5.14; Si -0.12 4.57 5.36; Si -0.12 4.57 -5.36; Si 1.76 2.84 6.33; Si 1.76 2.84 -6.33; Si -0.15 1.08 7.11; Si -0.15 1.08 -7.12; Si -0.15 -3.48 6.33; Si -0.15 -3.48 -6.33; Si -2.05 2.84 -6.33; Si -2.05 2.84 6.33; Ni 3.69 -1.17 -6.56; Ni 3.69 -1.17 6.56; Ni -3.94 -1.17 6.56; Ni -3.94 -1.17 -6.56; Si 1.77 -0.64 7.82; Si 1.78 -0.64 -7.82; Si 3.66 1.08 7.11; Si 3.66 1.08 -7.11; Si -2.03 -0.64 7.82; Si -2.03 -0.64 -7.82; Si -3.96 1.08 7.12; Si -3.96 1.08 -7.12; Ni 1.75 1.63 -8.33; Ni 1.75 1.63 8.33; Ni -2.06 1.63 -8.34; Ni -2.06 1.63 8.34; Si -0.10 -2.33 8.62; Si -0.10 -2.33 -8.63; Ni -0.15 -4.68 8.33; Ni -0.15 -4.68 -8.33; Si 1.80 3.98 8.63; Si 1.80 3.98 -8.63; Si -0.13 5.68 7.83; Si -0.13 5.68 -7.83; Si -2.00 3.98 8.63; Si -2.00 3.98 -8.63; Si -0.17 2.17 9.59; Si -0.17 2.17 -9.59; Ni 1.83 -1.81 9.74; Ni 1.83 -1.81 -9.74; Ni -1.98 -1.81 9.74; Ni -1.98 -1.81 -9.74; Si 3.64 2.17 9.59; Si 3.64 2.17 -9.59; Si 1.64 0.45 10.35; Si 1.64 0.45 -10.35; Si -2.17 0.45 10.35; Si -2.17 0.45 -10.35; Si 1.73 -4.15 9.59; Si 1.73 -4.15 -9.59; Ni -0.07 4.50 9.74; Ni -0.07 4.50 -9.74; Ni -0.29 1.04 11.68; Si -0.71 -1.32 11.68; Si -0.27 -5.86 10.35; Si -0.27 -5.86 -10.35; Si 1.16 -2.82 11.68; Si 3.10 -1.32 11.68; Si -0.74 3.49 11.68; Ni 3.52 1.04 11.68; Si -2.65 -2.82 11.68; Ni -4.10 1.04 11.68; Si -4.52 -1.32 11.68"}, "run_times": ["relaxations with the learned potential PET-MAD, which propose the guest's sites, 3 runs (96 to 126 atoms): 69 to 194 s each on 16 vCPUs (AMD EPYC).", "r²SCAN relaxation, 13 runs (96 to 126 atoms): 52 to 540 s each on 8 vCPUs (AMD EPYC, AMD EPYC 9755, Intel Xeon).", "r²SCAN single point, with a search for lower electronic states, in the DFT code, 2 runs (96 atoms): 416 to 507 s each on 8 vCPUs (AMD EPYC, Intel Xeon).", "PBEsol stresses of the perfect crystal, for its lattice, in the DFT code (3 atoms): 6 s on 16 vCPUs (AMD EPYC).", "PBEsol single point, with a search for lower electronic states, in the DFT code, 4 runs (96 to 126 atoms): 155 to 437 s each on 8 vCPUs (AMD EPYC, AMD EPYC 9755, Intel Xeon).", "RPBE stresses of the perfect crystal, for its lattice, in the DFT code (3 atoms): 6 s on 16 vCPUs (AMD EPYC).", "RPBE single point, with a search for lower electronic states, in the DFT code, 4 runs (96 to 126 atoms): 210 to 471 s each on 8 vCPUs (AMD EPYC, AMD EPYC 9755, Intel Xeon).", "r²SCAN single point, with a search for lower electronic states, in the DFT code (126 atoms): 53 s on one H200.", "r²SCAN single point, with a search for lower electronic states, in the DFT code, 5 runs (126 atoms): 395 to 1,680 s each on 16 vCPUs (AMD EPYC, Intel Xeon).", "r²SCAN single point, with a search for lower electronic states, in the DFT code (126 atoms): 47 s on one H100.", "PBEsol single point, with a search for lower electronic states, in the DFT code, 2 runs (126 atoms): 203 to 536 s each on 16 vCPUs (AMD EPYC, Intel Xeon).", "PBEsol single point, with a search for lower electronic states, in the DFT code (126 atoms): 24 s on one H100.", "RPBE single point, with a search for lower electronic states, in the DFT code, 2 runs (126 atoms): 368 to 387 s each on 16 vCPUs (Intel Xeon).", "RPBE single point, with a search for lower electronic states, in the DFT code (126 atoms): 24 s on one H100."]}